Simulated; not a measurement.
{"formula": "CaCoNi2Ga4", "space_group": "R-3m", "property": "magnetic moments under pressure", "method": {"name": "r²SCAN, from cells of slightly less and more volume with the shape and atoms relaxed, at 0 K", "program": "dft", "known_error": "In our tests of r²SCAN on three strongly magnetic metals, the net moment's fall with pressure was within 12% of the measured one in two of them, but three times too small in YFe₂, and in 29 crystals whose d ln m/d ln V was 1 or more, another meta-GGA found no magnetic order in half, and typically differed by a factor of two in the rest."}, "notes": ["The remaining notes are on the crystal's structure and ground state.", "r²SCAN puts the magnetic metals Cr, Fe and Co too low in energy beside many of their compounds, so one that has been made can seem unstable, most of all where that element is among its competing phases.", "r²SCAN can give a metal moments that are too large, or that the real one lacks, and can choose the wrong order."], "caution": "The crystal's structure or ground state is in some doubt; see the notes after the results.", "values": {"log_moment_slope_with_log_volume": 0.63, "hydrostatic_bulk_modulus_GPa": 85.8}, "structure": {"cell": {"a": 4.024, "c": 26.734}, "sites": [["Ca", "3a", 0, 0, 0], ["Co", "3b", 0, 0, 0.5], ["Ni", "6c", 0, 0, 0.2281], ["Ga", "6c", 0, 0, 0.1335], ["Ga", "6c", 0, 0, 0.408]], "relaxed_in": "r²SCAN", "starting_structure": "a calculated one from the Alexandria database"}, "ground_state": {"method": "r²SCAN", "program": "dft", "energy_above_hull_meV_per_atom": 61, "magnetic_order": "ferromagnetic"}, "notes_on_the_results": {"notes": ["With 2% less and more volume (steps of 0.02 in ln V), and the shape and atoms relaxed, in the same magnetic order, the pressure changes by +1.80 and −1.63 GPa, which is a bulk modulus of 85.8 GPa. Each 1% of volume changes a by 0.23% and c by 0.54%.", "The integral of the spin density's size, which is 0.20 μB per atom, changes by −1.30% when squeezed and by +1.22% when stretched, so d ln m/d ln V is 0.63. The net moment changes by −0.005 and +0.005 μB per formula unit.", "The remaining notes are on the crystal's structure and ground state.", "A non-collinear magnetic order, of which none was calculated, is likely to be lower."]}, "run_times": {"this_property": ["r²SCAN relaxation in a fixed cell, 5 runs (8 atoms, 784 k-points, spin-polarised): from 17 s (3 steps) to 23 s (4 steps) on 16 vCPUs (AMD EPYC), summing to 96 s."]}}